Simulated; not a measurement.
{"formula": "C6H10NNaO9S", "space_group": "P-1", "property": "effective masses", "method": {"name": "r²SCAN+rVV10 without spin–orbit coupling or phonons, as the bare bands' conductivity masses, averaged over each edge's carriers at 300 K", "program": "The DFT code and BoltzTraP2 26.3.1"}, "notes": ["A carrier's mass is the harmonic mean over directions.", "The distance to the next band is the least at one k-point, among the states within 0.1 eV of the edge.", "A density-of-states mass gives the effective density of states at 300 K, and can lie under the conductivity mass where a band isn't parabolic.", "Values are capped at 50 mₑ. A heavier mass is only rough, and the interpolation's noise can make it far too light.", "Coordinates of k are in the reciprocal axes of the conventional cell.", "The remaining notes are on the crystal's structure and ground state.", "The gap in r²SCAN+rVV10 is typically 20 to 30% too narrow, by our tests."], "caution": "Some of these results are doubtful; see the notes after them.", "structure": {"cell": {"a": 5.352, "b": 7.835, "c": 12.513, "alpha": 95.85, "beta": 94.92, "gamma": 96.77}, "sites": [["Na", "2i", 0.0707, 0.2867, 0.166], ["C", "2i", 0.2271, 0.844, 0.3954], ["C", "2i", 0.3102, 0.778, 0.301], ["C", "2i", 0.3443, 0.8188, 0.4967], ["C", "2i", 0.3617, 0.3436, 0.5994], ["C", "2i", 0.445, 0.275, 0.5029], ["C", "2i", 0.4838, 0.3176, 0.6964], ["O", "2i", 0.131, 0.7378, 0.0154], ["O", "2i", 0.1387, 0.397, 0.4077], ["O", "2i", 0.1877, 0.5086, 0.7917], ["O", "2i", 0.2441, 0.8878, 0.581], ["O", "2i", 0.2583, 0.9123, 0.7934], ["O", "2i", 0.308, 0.0875, 0.0711], ["O", "2i", 0.2941, 0.2547, 0.874], ["O", "2i", 0.367, 0.2349, 0.3181], ["O", "2i", 0.3869, 0.4972, 0.1194], ["N", "2i", 0.3079, 0.3048, 0.4046], ["H", "2i", -0.0179, 0.7252, 0.0554], ["H", "2i", 0.0684, 0.9182, 0.3952], ["H", "2i", 0.2319, 0.6503, 0.0393], ["H", "2i", 0.2156, 0.7992, 0.2243], ["H", "2i", 0.2027, 0.4171, 0.5963], ["H", "2i", 0.2518, 0.965, 0.0459], ["H", "2i", 0.2497, 0.0353, 0.8105], ["H", "2i", 0.3207, 0.8684, 0.653], ["H", "2i", 0.346, 0.1426, 0.0074], ["H", "2i", 0.4106, 0.8949, 0.8386], ["S", "2i", 0.3861, 0.406, 0.8193]], "relaxed_in": "r²SCAN+rVV10", "starting_structure": "a measured one from the Crystallography Open Database"}, "values": {"electron_mass_mₑ": 27, "electron_masses_by_direction_mₑ": {"along [1−10]": 13, "at 22° from [110]": 30, "normal to the ab plane": "over 50"}, "electron_density_of_states_mass_mₑ": 15, "effective_density_of_conduction_states_at_300_K_per_cm3": 1.5e+21, "conduction_bottom_at": "near k = (0.4, 0.31, −0.48)", "distance_to_the_next_conduction_band_eV": 0.01, "hole_mass_mₑ": 15, "hole_masses_by_direction_mₑ": {"along a": 6.1, "at 5° from the normal to the ac plane": 34, "at 2° from the normal to the ab plane": "over 50"}, "hole_density_of_states_mass_mₑ": 10, "effective_density_of_valence_states_at_300_K_per_cm3": 7.9e+20, "valence_top_at": "zone-boundary point k = (0.5, −0.5, 0)", "distance_to_the_next_valence_band_eV": 0.02}, "ground_state": {"method": "r²SCAN+rVV10", "program": "dft", "energy_above_hull_meV_per_atom": 244, "magnetic_order": "none"}, "notes_on_the_results": {"notes": ["The conduction band comes within 0.02 eV of its bottom at the zone-boundary point k = (0.5, −0.5, 0) too.", "Electrons, whose edge lies at a point near k = (0.4, 0.31, −0.48): 12.8 mₑ along [1−10], 29.5 at 22° from [110] and 4000 normal to the ab plane, with a harmonic mean of 26.7. Their band comes within 0.02 eV of that edge at the zone-boundary point k = (0.5, −0.5, 0), where the gap counts as direct. Their density-of-states mass, with all bands and valleys, is 15.3 mₑ. At the edge's own wavevector, the next band lies 0.12 eV higher. Among the states within 0.1 eV of the edge, that vertical distance falls to about 0.01 eV.", "Holes, whose edge lies at the zone-boundary point k = (0.5, −0.5, 0): 6.06 mₑ along a, 34.4 at 5° from the normal to the ac plane and 590 at 2° from the normal to the ab plane, with a harmonic mean of 15.3. Their density-of-states mass, with all bands and valleys, is 9.97 mₑ. At the edge's own wavevector, the next band lies 0.07 eV lower. Among the states within 0.1 eV of the edge, that vertical distance falls to about 0.02 eV.", "The remaining notes are on the crystal's structure and ground state.", "Its volume ends 7% smaller than in the measured structure from which it began. The calculation leaves out thermal and zero-point expansion."], "on_the_method": {"known_error": "We have no test on bands as narrow as its electrons' and holes', whose masses depend strongly on the functional, and whose real carriers often hop as small polarons."}}, "run_times": {"this_property": ["r²SCAN+rVV10 single point with band energies, 5 runs (56 atoms, 18 k-points): from 12 s (bands at 1 k-point) to 2.0 min (bands at 320 k-points) on 16 vCPUs (AMD EPYC), summing to 5.0 min.", "BoltzTraP2, band interpolation and Boltzmann transport (56 atoms, 4 bands, 184 irreducible k-points): 2 s on 4 vCPUs (Intel Xeon).", "Together these used 81 vCPU-minutes."]}}